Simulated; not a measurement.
{"formula": "MgO", "space_group": "Fm-3m", "property": "the electronic and static permittivities, Born charges and optical vibrations at Γ", "method": {"name": "the dielectric response, starting from the crystal as relaxed in PBE", "program": "our DFT code", "run_in": "PBE", "as_run": ["Our DFT code calculated the response to a field and the vibrations at Γ by perturbation theory in PBE, for the relaxed crystal."], "by_quantity": ["birefringence: PBE, of the electrons alone, at long wavelengths; in size", "refractive index: PBE, of the electrons alone, at long wavelengths"], "in_general": "Perturbation theory gives the electronic permittivity and, except in most magnets, the Born charges. Where it can't take the ground state's functional, another stands in. Harmonic vibrations give the ions' part. Against measurements, r²SCAN's electronic permittivity was typically 5% off (HSE06's 2%), at worst 31% high or 66% low, and the top frequency 3%. Across 120 crystals, r²SCAN's static permittivity was typically 4% off below 20, and 21% above. Our DFT code gives the electrons' response and force constants. A repeat uses VASP. Our own scripts take slopes where runs give only forces or Berry phases, impose symmetry and sum rules, find the modes, and apply Gonze and Lee's formulas."}, "notes": ["Our DFT code calculated the response to a field and the vibrations at Γ by perturbation theory in PBE, for the relaxed crystal."], "values": {"electronic_permittivity": 3.24, "static_permittivity": 11.2, "refractive_index": 1.8, "birefringence": 0, "lowest_optical_vibration_at_Γ_in_cm⁻¹": 365, "highest_vibration_at_Γ_without_the_longitudinal_shift_in_cm⁻¹": 365, "highest_vibration_at_Γ_with_the_longitudinal_shift_in_cm⁻¹": 678}, "structure": {"cell": {"a": 4.254}, "sites": [["Mg", "4a", 0, 0, 0], ["O", "4b", 0.5, 0.5, 0.5]], "relaxed_in": "PBE", "starting_structure": "a measured one from the Crystallography Open Database"}, "notes_on_the_results": {"notes": ["Electronic permittivity ε∞, with the ions held: 3.24. Well below the gap and above the vibrations, the mean gives a refractive index of 1.800.", "Born charges in e, as means over directions: Mg +2.00, O −2.00.", "Static permittivity, with the ions free and the cell held: 11.2. The ions' part comes from the vibration at 365 cm⁻¹, whose kinetic energy is 60% O and 40% Mg.", "Optical vibrations at Γ, without the longitudinal shift, in cm⁻¹: 365* (×3). Those marked * are infrared-active. With the field that a long polar wave brings, the highest frequency in any direction is 678 cm⁻¹."]}, "run_times": {"this_calculation": ["Our DFT code, PBE DFPT Γ-point phonons, permittivity and Born charges with their ground state (2 atoms, 432 k-points, 576-point k-mesh for the field's response in a reduced basis): 7 s on 4 vCPUs (Intel Xeon)."]}}